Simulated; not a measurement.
{"formula": "Nb2CrFe", "space_group": "P4/mmm", "property": "electric field gradients and quadrupole couplings", "method": {"name": "r²SCAN", "program": "dft", "known_error": "In our tests on 74 crystals, none a known magnet or with a U, 83 quadrupole couplings lay typically 10% from the measured ones, but small ones can be far off, and in four salts with nearly degenerate d orbitals Fe's Mössbauer splittings were mostly 1.6 to 3 times too large."}, "notes": ["The gradients are for atoms at rest. Vzz is the tensor's principal value of largest size. A coupling is the size of eQVzz/h, for the isotope's tabulated quadrupole moment Q (Stone, IAEA, INDC(NDS)-0833, 2021).", "The gradients are those of the magnetic state, whose order, uneven filling of the orbitals or slight distortion can give a site a gradient or an asymmetry that the structure's symmetry forbids. Where it makes a site's atoms differ, the largest is given. An NQR line leaves out the hyperfine field of that order, which would split it.", "The remaining notes are on the crystal's structure and ground state.", "r²SCAN puts the magnetic metals Cr, Fe and Co too low in energy beside many of their compounds, so one that has been made can seem unstable, most of all where that element is among its competing phases.", "r²SCAN can give a metal moments that are too large, or that the real one lacks, and can choose the wrong order."], "caution": "Some of these results are doubtful; see the notes after them.", "structure": {"cell": {"a": 4.35, "c": 3.101}, "sites": [["Nb", "2e", 0, 0.5, 0.5], ["Cr", "1a", 0, 0, 0], ["Fe", "1c", 0.5, 0.5, 0]], "relaxed_in": "r²SCAN", "starting_structure": "a calculated one from the Alexandria database"}, "values": {"sites": {"Nb": {"Vzz_1e21_V_per_m2": -0.49, "asymmetry": 0.28, "Vzz_axis": "along c", "isotope": "93Nb", "quadrupole_coupling_size_MHz": 3.78, "highest_NQR_line_MHz": 0.626}, "Cr": {"Vzz_1e21_V_per_m2": -1.97, "asymmetry": 0.0, "isotope": "53Cr", "quadrupole_coupling_size_MHz": 7.14, "highest_NQR_line_MHz": 3.57}, "Fe": {"Vzz_1e21_V_per_m2": 0.62, "asymmetry": 0.0}}}, "ground_state": {"method": "r²SCAN", "program": "dft", "energy_above_hull_meV_per_atom": 124, "magnetic_order": "ferromagnetic"}, "notes_on_the_results": {"notes": ["At Nb, a coarser mesh of k-points changes the gradient by 10%.", "By Löwdin's projections, Nb's d orbitals hold 4.36 electrons, and dxy + dx²−y² − (dxz + dyz)/2 − dz² is 0.00, with z along the axis of Vzz. These counts move charge from anions to cations, so they compare only between sites with like neighbours, and to about 0.03 electron. A positive imbalance makes Vzz more positive, but uneven p orbitals, which aren't counted, often outweigh it.", "At Cr and Fe, a coarser mesh of k-points may change the gradient by up to a quarter, or by 0.04 × 10²¹ V/m² where it is small."]}, "run_times": {"this_property": ["r²SCAN single point with electric field gradients, 2 runs (4 atoms, spin-polarised): 42 s (6,656 k-points) and 2.0 min (16,200 k-points) on 16 vCPUs (Intel Xeon).", "r²SCAN single point (4 atoms, 3,564 k-points, spin-polarised): 2.5 min on 4 vCPUs (Intel Xeon).", "Together these used 53 vCPU-minutes."]}}